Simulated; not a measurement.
{"formula": "TiV3N4", "space_group": "Pm-3m", "property": "shifts of the vibrations at Γ with pressure", "method": {"name": "harmonic modes at Γ, from force constants by displacements in r²SCAN, in cells with 2% less and more volume, with the shape and atoms relaxed, in the same magnetic order", "program": "The DFT code, with our own scripts for the modes and their slopes", "known_error": "In our only test on a metal, Sb, the slope was nearly twice the measured one, while in 14 insulators without moments, half of 62 measured slopes, all under 10 cm⁻¹ per GPa, were met within 0.4."}, "notes": ["A Grüneisen parameter is −d ln ν/d ln V, and a slope is that times the frequency over the bulk modulus, both at zero pressure and 0 K.", "The magnetic order lowers the symmetry, and so splits some lines. Their means are given.", "In our tests, two codes' Grüneisen parameters differed by up to 0.15 for lines above 170 cm⁻¹, and mostly by up to 0.4 for those from 90 to 150, and none under 90 was compared.", "The k-points can move a metal's low modes far: in our tests a denser mesh raised one by half in one metal, and made a large imaginary one real in another.", "The remaining notes are on the crystal's structure and ground state.", "r²SCAN can give a metal moments that are too large, or that the real one lacks, and can choose the wrong order."], "caution": "Some of these results are doubtful; see the notes after them.", "values": {"highest_mode_slope_cm-1_per_GPa": 3.1, "highest_mode_gruneisen_parameter": 1.51, "least_gruneisen_parameter_of_modes_from_50_cm-1": 0.16, "modes": [{"frequency_cm-1": 176, "symmetry": "T1u", "allowed_in": "infrared", "gruneisen_parameter": 0.28, "slope_cm-1_per_GPa": 0.2, "kinetic_energy_and_motion": "V 73%, Ti 20%"}, {"frequency_cm-1": 184, "symmetry": "T2u", "allowed_in": "neither Raman nor infrared", "gruneisen_parameter": 0.16, "slope_cm-1_per_GPa": 0.1, "kinetic_energy_and_motion": "V 90%"}, {"frequency_cm-1": 238, "symmetry": "T1u", "allowed_in": "infrared", "gruneisen_parameter": 1.32, "slope_cm-1_per_GPa": 1.1, "kinetic_energy_and_motion": "Ti 53%, V 45%"}, {"frequency_cm-1": 465, "symmetry": "T1u", "allowed_in": "infrared", "gruneisen_parameter": 1.92, "slope_cm-1_per_GPa": 3.2, "kinetic_energy_and_motion": "N 80%, V 16%; stretches V–N"}, {"frequency_cm-1": 500, "symmetry": "T1u", "allowed_in": "infrared", "gruneisen_parameter": 2.2, "slope_cm-1_per_GPa": 3.9, "kinetic_energy_and_motion": "N 92%; stretches Ti–N and V–N"}, {"frequency_cm-1": 536, "symmetry": "T2u", "allowed_in": "neither Raman nor infrared", "gruneisen_parameter": 1.64, "slope_cm-1_per_GPa": 3.1, "kinetic_energy_and_motion": "N 90%; stretches V–N"}, {"frequency_cm-1": 569, "symmetry": "T1u", "allowed_in": "infrared", "gruneisen_parameter": 1.51, "slope_cm-1_per_GPa": 3.1, "kinetic_energy_and_motion": "N 96%; stretches V–N"}], "bulk_modulus_GPa": 280}, "structure": {"cell": {"a": 4.18}, "sites": [["Ti", "1a", 0, 0, 0], ["V", "3c", 0, 0.5, 0.5], ["N", "1b", 0.5, 0.5, 0.5], ["N", "3d", 0.5, 0, 0]], "relaxed_in": "r²SCAN", "starting_structure": "an ordered model of a disordered alloy, made by putting other elements into a structure from the Materials Project or the Crystallography Open Database and relaxing it with the learned potential PET-OMat"}, "ground_state": {"method": "r²SCAN", "program": "dft", "energy_above_hull_meV_per_atom": 70, "magnetic_order": "antiferromagnetic"}, "notes_on_the_results": {"notes": ["If it's really a metal, free electrons largely hide the infrared lines.", "Its harmonic spectrum, by frozen waves, has a mode of 163i cm⁻¹ at M, so the crystal may distort at 0 K, and all of this is for the undistorted structure. r²SCAN can invent an imaginary mode in a magnetic metal: in our test it gave a stable ferromagnet (hcp Co) a large one, in two programs.", "The remaining notes are on the crystal's structure and ground state.", "In its magnetic order, a distortion strains the crystal by up to 0.5%, which is averaged out in the structure that is given."]}, "run_times": {"this_property": ["r²SCAN relaxation in a fixed cell, 5 runs (16 atoms, 676 k-points, spin-polarised, 1 step): 11 s to 1.8 min each on 16 vCPUs (AMD EPYC), summing to 2.7 min.", "r²SCAN finite-difference Γ-point phonons with their ground state, 3 runs (16 atoms, 676 k-points, spin-polarised): 13 to 14 min each on 16 vCPUs (AMD EPYC), summing to 42 min.", "Together these used 12 vCPU-hours."]}}